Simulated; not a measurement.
{"formula": "La2Ni2AsP", "space_group": "P-6m2", "property": "Bader charges", "method": {"name": "r²SCAN, with Bader's analysis of the density", "program": "our DFT code", "known_error": "In our tests on over 100 crystals, our DFT code's and VASP's mean charges of an element differed by 0.01 e in the median, and by about 0.3 e at most, in perchlorates, where our DFT code's match a calculation with all the electrons."}, "notes": ["Sites are numbered by element in the order of the structure's list, and are given only where an element's atoms differ by 0.05 e or more.", "A Bader charge is not an oxidation state: in a salt it's usually smaller, and in an alloy it also counts how the atoms share the space.", "Our own script averages the atoms' charges, and gives any maximum of the density on a bond between two like atoms of a non-metal or metalloid to those atoms.", "Electrons between the atoms, as in an electride, count as an atom's unless the density has a maximum there."], "structure": {"cell": {"a": 4.08, "c": 8.266}, "sites": [["La", "2g", 0, 0, 0.244], ["Ni", "1c", "1/3", "2/3", 0], ["Ni", "1f", "2/3", "1/3", 0.5], ["As", "1d", "1/3", "2/3", 0.5], ["P", "1e", "2/3", "1/3", 0]], "relaxed_in": "r²SCAN", "starting_structure": "a calculated one from the Open Quantum Materials Database"}, "values": {"mean_charges_e": {"La": 1.55, "Ni": -0.35, "As": -1.13, "P": -1.27}, "charges_of_unlike_sites_e": {"Ni1": -0.32, "Ni2": -0.38}, "mean_basin_volumes_Å3": {"La": 21.1, "Ni": 15.8, "As": 23.2, "P": 22.0}}, "ground_state": {"method": "r²SCAN", "program": "our DFT code", "energy_above_hull_meV_per_atom": 30, "magnetic_order": "none"}, "run_times": {"this_property": ["Our DFT code, r²SCAN single point with Bader charges (6 atoms, 864 k-points): 34 s on 4 vCPUs (AMD EPYC)."]}}